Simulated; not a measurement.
{"formula": "SrTiPt2Al", "space_group": "I-4m2", "property": "plasma frequency and Fermi velocity", "method": {"name": "r²SCAN", "program": "The DFT code and BoltzTraP2 26.3.1", "known_error": "In our tests on 28 metals, its plasma frequencies missed the measured ones by 13% in the median and were mostly too high, most of all in the magnets Fe and FeSn, at 1.7 and 2.6 times the measured."}, "notes": ["BoltzTraP2 interpolated the bands from 187 irreducible k-points. The sums over the Fermi surface are at 300 K, without spin–orbit coupling. The plasma frequency is Drude's, unscreened. All electrons are taken to have one mean free path λ, which isn't calculated. Correlations that make electrons heavier are left out."], "structure": {"cell": {"a": 4.2, "c": 11.476}, "sites": [["Sr", "2a", 0, 0, 0], ["Ti", "2c", 0, 0.5, 0.25], ["Pt", "4e", 0, 0, 0.3794], ["Al", "2d", 0, 0.5, 0.75]], "relaxed_in": "r²SCAN", "starting_structure": "a calculated one from the Alexandria database"}, "values": {"plasma_frequency_eV": 2.99, "rms_fermi_velocity_1e5_m_per_s": 2.62, "resistivity_times_mean_free_path_1e-16_ohm_m2": 15.8, "lowest_plasma_frequency_eV": 2.08, "highest_plasma_frequency_eV": 3.36, "resistivity_times_mean_free_path_along_best_axis_1e-16_ohm_m2": 12.6, "resistivity_times_mean_free_path_along_worst_axis_1e-16_ohm_m2": 32.4}, "ground_state": {"method": "r²SCAN", "program": "dft", "energy_above_hull_meV_per_atom": 29, "magnetic_order": "none"}, "notes_on_the_results": {"notes": ["The plasma frequency is 3.36 eV in the ab plane and 2.08 along c, with a root mean square of 2.99. On their own k-mesh, these sums have 1.01 states per eV and atom at the Fermi level.", "The resistivity times λ is 12.6 × 10⁻¹⁶ Ω m² in the ab plane and 32.4 along c, with a harmonic mean of 15.8."]}, "run_times": {"this_property": ["r²SCAN single point with band energies, 3 runs (5 atoms, 512 k-points): from 16 s (bands at 87 k-points) to 31 s (bands at 320 k-points) on 4 vCPUs, summing to 71 s.", "BoltzTraP2, band interpolation and Boltzmann transport, 2 runs (5 atoms, 3 bands): 3 s (87 irreducible k-points) and 3 s (187 irreducible k-points) on 4 vCPUs (AMD EPYC).", "Together these used 5.1 vCPU-minutes."]}}